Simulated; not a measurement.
{"formula": "HfZrO4", "space_group": "P2_1", "property": "point defect", "of": {"defect": "Zn on Zr's site"}, "method": {"name": "r²SCAN supercell at one k-point, searched from several starting structures in PBEsol, corrected for its size, and set against HSE06's band edges, with the energies of the states that are stable or nearly so from a larger supercell of 192 atoms", "program": "VASP 6.6.1, with our DFT code for the band edges and the permittivity, and pydefect 0.10.1 for the correction", "known_error": "This sort of defect wasn't checked systematically, but donors' levels deeper than 0.1 eV were 0.4 eV from measured ones on average, and anion vacancies' 0.6 eV; formation energies were 0.5 eV off for Schottky and Frenkel pairs, nearly all in halides, and a like calculation of neutral oxygen vacancies was 0.8 eV off; those tests had no larger supercell."}, "notes": ["Charges from +2 to −2 were calculated, in a supercell of 96 atoms whose images lie 10.5 Å apart. There, at one mean-value k-point, away from Γ, VASP relaxed 52 defect structures with PBEsol, and then, with r²SCAN, the best at each charge that the defect held. A relaxation stops, often at its first step in the second functional, once it is predicted to gain under 4 meV more in the first or 8 meV in the second, and that gain is counted. One that runs out of steps may have up to 50 meV left. The size correction (after Kumagai and Oba) uses a static permittivity of 20 to 26 by axis.", "The remaining notes are on the crystal's structure and ground state.", "The gap in r²SCAN is typically 20 to 30% too narrow, by our tests."], "caution": "Some of these results are doubtful; see the notes after them.", "values": {"host_band_gap_eV": 5.71, "stable_charges": [0, -2], "further_charges_may_be_stable": true, "transition_levels": [{"charges": "0/-2", "above_valence_band_eV": 1.25, "below_conduction_band_eV": 4.46}], "formation_energy_with_fermi_level_at_valence_band_top_eV": {"0": 3.48, "-2": 5.98}, "formation_energy_with_fermi_level_in_mid_gap_eV": 0.27, "growth_for_these_energies": {"favours_the_defect": "most", "chemical_potentials_from_elements_at_0_K_eV": {"Zn": -2.17, "Zr": -9.03}, "in_equilibrium_with": ["the phases into which the crystal would decompose, in its place", "O₂ gas at 1000 K and 1 bar", "solid ZrO₂ from the Materials Project", "solid ZnO from the Materials Project"]}}, "structure": {"cell": {"a": 5.051, "b": 5.078, "c": 5.267, "beta": 90.03}, "sites": [["Hf", "2a", 0.2324, 0, 0.032], ["Zr", "2a", 0.2341, 0.5011, 0.4687], ["O", "2a", 0.0367, 0.2498, 0.7327], ["O", "2a", 0.0386, 0.7501, 0.7709], ["O", "2a", 0.428, 0.1387, 0.3662], ["O", "2a", 0.4338, 0.6433, 0.133]], "relaxed_in": "r²SCAN", "starting_structure": "an ordered model of a disordered alloy, made by putting other elements into a structure from the Materials Project or the Crystallography Open Database and relaxing it with the learned potential PET-OMat"}, "ground_state": {"method": "r²SCAN", "program": "our DFT code", "energy_above_hull_meV_per_atom": 19, "magnetic_order": "none"}, "notes_on_the_results": {"notes": ["Aligned by the mean electrostatic potential, HSE06's valence-band top lies 0.72 eV below r²SCAN's, and its conduction-band bottom 0.42 eV above r²SCAN's, whose gap is 4.57 eV with the supercell's settings. These values leave out spin–orbit coupling, which narrows the ground state's gap by 0.03 eV. Unless it is said below, a deep level stays put while those edges move, so its depth changes by that edge's shift.", "With r²SCAN, VASP also relaxed the states that are stable or nearly so in a larger supercell, of 192 atoms whose images lie 14.3 Å apart, and corrected them likewise. That changed their energies by +0.04 eV at +2, +0.01 eV at +1, −0.01 eV at 0, +0.03 eV at −1, +0.03 eV at −1 with the hole trapped and +0.01 eV at −2. The results include those changes, while the structures, the relaxation that follows a capture and any other state's energy are the first cell's. Counting from the valence-band top, the first cell alone gave (+2/+1) at 0.31 eV; (+1/0) at 0.49 eV; (0/−2) at 1.24 eV. Not all of that is settled.", "The level (0/−2) takes more than one electron at once, but there the charge −1 lies 0.04 eV higher with its hole self-trapped (and its self-interaction taken out), so near that a negative U isn't shown.", "At a charge of −2, it has 6 O at 2.00 to 2.38 Å, where Zr had 7 O at 2.04 to 2.26 Å (of which 1 O is now 2.64 Å away). At a charge of 0, it has 6 O at 1.94 to 2.36 Å, where Zr had 7 O at 2.04 to 2.26 Å (of which 1 O is now 2.52 Å away), and lies 0.3 Å off the site, and one O atom has moved 1.1 Å off its site, and two O have formed a bond of 1.51 Å. At a charge of +1, with one unpaired electron and 76% of the atoms' spin on three O, it has 5 O at 1.97 to 2.07 Å, where Zr had 7 O at 2.04 to 2.26 Å (of which 2 O are now 2.58 to 2.62 Å away), and lies 0.4 Å off the site, and one O atom has moved 1.4 Å off its site, and two O have formed a bond of 1.42 Å. At a charge of +2, it has 5 O at 1.97 to 2.06 Å, where Zr had 7 O at 2.04 to 2.26 Å (of which 2 O are now 2.66 Å away), and lies 0.4 Å off the site, and one O atom has moved 1.4 Å off its site, and two O have formed a bond of 1.44 Å.", "These energies put the crystal 19 meV per atom above its competing phases of other formulas, which is within the functional's error, so it is taken as level with them, which narrows the chemical potentials' range or fixes them.", "The following capture's numbers are only for information, and aren't settled, since one of its two states is never stable. At a charge of −1 the defect can capture an electron from the conduction-band bottom, which frees 4.50 eV. The atoms then move, by 2.6 amu^½ Å in mass-weighted distance, and give 1.23 eV to phonons, so the emission peaks at 3.26 eV. Of that relaxation, 0.33 eV is the correction for the cell's size, mostly for the ions' polarisation beyond it. The motion and its forces are only those within the cell. By the forces that set off that motion, the phonons' mean energy is 51 meV, and so the Huang–Rhys factor is 24. That makes the band 0.59 eV wide at half its height in the cold, and 0.68 eV at 300 K. The two states' parabolas cross 2.2 eV up, which is the classical barrier to capture without light. Any error in HSE06's gap passes into these energies. This capture is at the level (−1/−2), 1.21 eV above the valence-band top and 4.50 eV below the conduction-band bottom. That isn't among the levels above, since the state at a charge of −1 misses being stable by 0.04 eV where it comes nearest. In that state the hole traps itself. 71% of its orbital is on one O, with 9% on another O nearby. The first O's bond to Zn, of 2.00 Å, lengthens by 0.03 Å, its bond to Hf, of 2.07 Å, lengthens by 0.18 Å, and its bond to Zr, of 2.08 Å, lengthens by 0.20 Å.", "At a charge of +1, but for the move of the valence-band top to HSE06's, holes are bound hardly more deeply than in the perfect crystal, if at all, and may lie on the host. So that charge isn't counted. Whether a charge more positive than 0 is stable isn't known, since that turns on an energy that this method can't give.", "These numbers aren't settled, and are only for information. With the Fermi level at the valence-band top, the formation energy came out at 2.72 eV at a charge of +2 and 3.01 eV at +1. Counted from the valence-band top, the runs put the level (+2/+1) at 0.29 eV and the level (+1/0) at 0.47 eV.", "With the Fermi level at the valence-band top, the formation energy is 4.77 eV at a charge of −1. By these runs that charge is never stable.", "O₂ is taken as no richer than at 1000 K and 1 bar, and all else is at 0 K. With the Fermi level less than 2.72 eV below the conduction-band bottom its energy is below zero, so it would form until it had pushed the Fermi level back.", "No charge more negative than −2 was calculated, so any level at which this Zn takes electrons into its own s shell is missing. This Zn has no valence electron left to give once the defect's charge is −2, so at 0 and +2 the further holes are on the host's atoms. Only the nearest neighbours are listed, so longer bonds may be left out. HSE06 often makes so wide a gap too narrow, by a few tenths of an eV or, in the widest, by over 2 eV, so levels may lie further from one edge or both than is given, and one just inside the true gap may be missed. The edges' error also passes into the formation energies of charged states, and of those with a shallow or localised carrier.", "This defect has settled charges or levels only in r²SCAN, so no other functional confirms them."]}, "run_times": {"this_property": ["Our DFT code, r²SCAN single point (12 atoms, 90 k-points): 17 s on 4 vCPUs (Intel Xeon Platinum 8488C).", "Our DFT code, HSE06 single point with band energies (12 atoms, 36 k-points, bands at 9 k-points): 2.0 min on 16 vCPUs (AMD EPYC).", "Our DFT code, r²SCAN single point with band energies (12 atoms, 128 k-points, bands at 4 k-points): 21 s on 4 vCPUs (Intel Xeon).", "Our DFT code, r²SCAN DFPT Γ-point phonons, permittivity and Born charges with their ground state (12 atoms, 90 k-points, further k-points of its own for the field's response): 1.8 min on 4 vCPUs (Intel Xeon 6975P-C).", "pydefect, finite-size charge corrections, 49 runs: 2 to 5 s each on 4 vCPUs, summing to 2.0 min.", "Its runs, timed or not, include those on the perfect crystal, and any on an element, but not those behind its hull of competing phases."]}}